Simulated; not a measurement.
{"formula": "Li2AgCuS2", "space_group": "Ibam", "property": "electric field gradients and quadrupole couplings", "method": {"name": "r²SCAN", "program": "dft", "known_error": "In our tests on 74 crystals, 83 quadrupole couplings of various elements lay typically 10% from the measured ones, and within 25% four times in five, though small ones can be far off."}, "notes": ["The gradients are for atoms at rest. Vzz is the tensor's principal value of largest size. A coupling is the size of eQVzz/h, for the isotope's tabulated quadrupole moment Q (Stone, IAEA, INDC(NDS)-0833, 2021).", "The remaining notes are on the crystal's structure and ground state.", "r²SCAN puts Cu's and Ag's filled d levels too high, so such a compound's gap is typically 0.6 to 1.1 eV too narrow, and can close."], "caution": "Some of these results are doubtful; see the notes after them.", "structure": {"cell": {"a": 5.652, "b": 11.677, "c": 6.148}, "sites": [["Li", "8g", 0, 0.2539, 0.25], ["Ag", "4a", 0, 0, 0.25], ["Cu", "4d", 0.5, 0, 0], ["S", "8j", 0.2516, 0.1411, 0]], "relaxed_in": "r²SCAN", "starting_structure": "a calculated one, made by putting other elements into a structure from the Materials Project or the Crystallography Open Database and relaxing it with the learned potential PET-OMat"}, "values": {"sites": {"Li": {"Vzz_1e21_V_per_m2": -0.036, "asymmetry": 0.32, "isotope": "7Li", "quadrupole_coupling_size_MHz": 0.035, "highest_NQR_line_MHz": 0.018}, "Ag": {"Vzz_1e21_V_per_m2": 1.37, "asymmetry": 0.13}, "Cu": {"Vzz_1e21_V_per_m2": -9.2, "asymmetry": 0.12, "Vzz_axis": "towards a neighbouring S", "isotope": "63Cu", "quadrupole_coupling_size_MHz": 48.9, "highest_NQR_line_MHz": 24.5}, "S": {"Vzz_1e21_V_per_m2": -2.54, "asymmetry": 0.85, "isotope": "33S", "quadrupole_coupling_size_MHz": 4.27, "highest_NQR_line_MHz": 2.38}}}, "ground_state": {"method": "r²SCAN", "program": "dft", "energy_above_hull_meV_per_atom": 29, "magnetic_order": "none"}, "notes_on_the_results": {"notes": ["Among the atoms of Cu, Vzz lies along 2 different directions.", "By Löwdin's projections, Cu's d orbitals hold 9.80 electrons, and dxy + dx²−y² − (dxz + dyz)/2 − dz² is +0.16, with z along the axis of Vzz. These counts move charge from anions to cations, so they compare only between sites with like neighbours, and to about 0.03 electron. A positive imbalance makes Vzz more positive, but uneven p orbitals, which aren't counted, often outweigh it.", "Where the asymmetry is near 1, Vzz's sign and axis say little."]}, "run_times": {"this_property": ["r²SCAN single point with electric field gradients (12 atoms, 200 k-points): 26 s on 4 vCPUs (Intel Xeon).", "r²SCAN single point (12 atoms, 200 k-points): 31 s on 4 vCPUs (Intel Xeon).", "Together these used 3.8 vCPU-minutes."]}}